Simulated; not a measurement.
{"formula": "Y6FeSn2", "space_group": "P-62m", "property": "Bader charges", "method": {"name": "r²SCAN, with Bader's analysis of the density", "program": "our DFT code", "known_error": "In our tests on over 100 crystals, our DFT code's and VASP's mean charges of an element differed by 0.01 e in the median, and by about 0.3 e at most, in perchlorates, where our DFT code's match a calculation with all the electrons."}, "notes": ["Sites are numbered by element in the order of the structure's list, and are given only where an element's atoms differ by 0.05 e or more.", "A Bader charge is not an oxidation state: in a salt it's usually smaller, and in an alloy it also counts how the atoms share the space.", "Our own script averages the atoms' charges, and gives any maximum of the density on a bond between two like atoms of a non-metal or metalloid to those atoms.", "Electrons between the atoms, as in an electride, count as an atom's unless the density has a maximum there.", "The values leave out spin–orbit coupling.", "The remaining notes are on the crystal's structure and ground state.", "r²SCAN puts the magnetic metals Cr, Fe and Co too low in energy beside many of their compounds, so one that has been made can seem unstable, most of all where that element is among its competing phases.", "r²SCAN can give a metal moments that are too large, or that the real one lacks, and can choose the wrong order."], "structure": {"cell": {"a": 8.199, "c": 4.329}, "sites": [["Y", "3f", 0.4074, 0, 0], ["Y", "3g", 0.7598, 0, 0.5], ["Fe", "1a", 0, 0, 0], ["Sn", "2d", "1/3", "2/3", 0.5]], "relaxed_in": "r²SCAN", "starting_structure": "a calculated one from the Alexandria database"}, "values": {"mean_charges_e": {"Y": 1.3, "Fe": -3.03, "Sn": -2.4}, "charges_of_unlike_sites_e": {"Y1": 1.41, "Y2": 1.2}, "mean_basin_volumes_Å3": {"Y": 20.3, "Fe": 40.8, "Sn": 44.8}}, "ground_state": {"method": "r²SCAN", "program": "our DFT code", "energy_above_hull_meV_per_atom": 42, "magnetic_order": "ferrimagnetic"}, "run_times": {"this_property": ["Our DFT code, r²SCAN single point with Bader charges (9 atoms, 432 k-points, spin-polarised): 3.9 min on 4 vCPUs (Intel Xeon)."]}}